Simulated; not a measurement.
{"formula": "CaF2", "space_group": "Fm-3m", "property": "electronic permittivity and Born charges", "method": {"name": "HSE06 perturbation theory, with the ions held, on the structure from r²SCAN", "program": "dft", "known_error": "In our tests of HSE06 on 19 crystals without moments, the electronic permittivity was typically 2% from the measured one, and at worst 35% too low."}, "notes": ["The indices and the reflectance, at normal incidence, hold well below the gap and above the vibrations, and the polarisability is by Clausius and Mossotti's relation.", "The structure's stability wasn't tested in HSE06.", "The remaining notes are on the crystal's structure and ground state.", "The gap of a halide in r²SCAN is typically 25 to 35% too narrow, by our tests."], "caution": "The crystal's structure or ground state is in some doubt; see the notes after the results.", "values": {"electronic_permittivity": 2.12, "refractive_index": 1.45, "principal_refractive_indices": [1.455, 1.455, 1.455], "birefringence": 0.0, "reflectance_below_the_gap": 0.034, "electronic_polarisability_Å3_per_formula_unit": 2.6, "electronic_permittivity_tensor": [[2.12, 0, 0], [0, 2.12, 0], [0, 0, 2.12]], "born_charges_e": [{"site": "Ca", "mean": 2.33}, {"site": "F", "mean": -1.17}]}, "measured": ["The measured electronic permittivity is 2.05, at 300 K, by infrared reflectivity, on a single crystal (Aleshchenko et al., arXiv:2012.01962, 2020).", "The measured refractive index is 1.429, for light of 1 μm, at 295 K, by minimum-deviation refractometry, on a single crystal (Leviton et al., arXiv:0805.0096, 2008).", "An index that is measured with visible or near-infrared light lies above its long-wavelength limit, and the more so the nearer the light is to the gap.", "Measured: electronic permittivity 2.05.", "Measured: electronic permittivity 2.06 (fluorite, at optical frequencies).", "Measured: electronic permittivity 2.06.", "Measured: refractive index 1.434 (fluorspar, at 589 nm).", "Measured: refractive index 1.4 (at 4000 nm).", "Measured on CaF2 (Fm-3m): size of the birefringence 0.0025 (evaporated film, from columnar microstructure, optic axis normal to film)."], "structure": {"cell": {"a": 5.439}, "sites": [["Ca", "4a", 0, 0, 0], ["F", "8c", 0.25, 0.25, 0.25]], "relaxed_in": "r²SCAN", "starting_structure": "a calculated one from the Open Quantum Materials Database"}, "ground_state": {"method": "r²SCAN", "program": "dft", "energy_above_hull_meV_per_atom": 0, "magnetic_order": "none"}, "notes_on_the_results": {"notes": ["The remaining notes are on the crystal's structure and ground state.", "The crystal's relaxation began in space group Immm with 3 atoms in the primitive cell, and ended within 0.03 Å of the higher symmetry of space group Fm-3m.", "Only estimates put some other structures of this formula higher, so one may still be lower. They rest partly on a stored DFT result in the DFT code's r²SCAN+rVV10, shifted by a fit to the scale of the DFT code's r²SCAN, and partly on a structure that a learned potential relaxed, and DFT didn't."]}, "run_times": {"this_property": ["HSE06 single point (3 atoms, 4×4×4 k-mesh): 5 s on 16 vCPUs (Intel Xeon).", "HSE06 DFPT permittivity and Born charges with their ground state (3 atoms, 4×4×4 k-mesh, further k-points of its own for the field's response): 10 s on 16 vCPUs (Intel Xeon).", "Together these used 4.0 vCPU-minutes."]}}